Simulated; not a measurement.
{"formula": "La3Zn2In", "space_group": "P4/mmm", "property": "plasma frequency and Fermi velocity", "method": {"name": "r²SCAN", "program": "The DFT code and BoltzTraP2 26.3.1", "known_error": "In our tests on 28 metals, its plasma frequencies missed the measured ones by 13% in the median and were mostly too high, most of all in the magnets Fe and FeSn, at 1.7 and 2.6 times the measured."}, "notes": ["BoltzTraP2 interpolated the bands from 1944 irreducible k-points. The sums over the Fermi surface are at 300 K, without spin–orbit coupling. The plasma frequency is Drude's, unscreened. All electrons are taken to have one mean free path λ, which isn't calculated. Correlations that make electrons heavier are left out.", "These are the figures of the magnetic order that is given, and can change much with that order."], "caution": "The crystal's structure or ground state is in some doubt; see the notes after the results.", "values": {"plasma_frequency_eV": 3.54, "rms_fermi_velocity_1e5_m_per_s": 3.97, "resistivity_times_mean_free_path_1e-16_ohm_m2": 19.1, "lowest_plasma_frequency_eV": 3.41, "highest_plasma_frequency_eV": 3.79, "resistivity_times_mean_free_path_along_best_axis_1e-16_ohm_m2": 18.4, "resistivity_times_mean_free_path_along_worst_axis_1e-16_ohm_m2": 19.5, "spin_polarisation_of_current_percent": -2}, "structure": {"cell": {"a": 3.771, "c": 11.781}, "sites": [["La", "1a", 0, 0, 0], ["La", "2g", 0, 0, 0.3149], ["Zn", "2h", 0.5, 0.5, 0.1542], ["In", "1d", 0.5, 0.5, 0.5]], "relaxed_in": "r²SCAN", "starting_structure": "a calculated one from the Alexandria database"}, "ground_state": {"method": "r²SCAN", "program": "dft", "energy_above_hull_meV_per_atom": 21, "magnetic_order": "ferromagnetic", "kind_of_order_is_decided_in_this_method": false}, "notes_on_the_results": {"notes": ["The plasma frequency is 3.41 eV in the ab plane and 3.79 along c, with a root mean square of 3.54.", "The resistivity times λ is 19.5 × 10⁻¹⁶ Ω m² in the ab plane and 18.4 along c, with a harmonic mean of 19.1.", "The mean plasma frequency is 2.47 eV for the majority spin and 2.53 eV for the minority spin, which add in squares. In these sums the two spins have 0.48 and 0.38 states per eV and atom, with root-mean-square velocities of 3.71 and 4.27 × 10⁵ m/s. With one relaxation time, the current's spin polarisation is 2%, in favour of the minority spin.", "The remaining notes are on the crystal's structure and ground state.", "The magnetic order is undecided, since the lowest states are too close to rank with confidence. DFT often gives a metal weak moments that the real one lacks, so this one's may not be real."]}, "run_times": {"this_property": ["r²SCAN single point with band energies, 10 runs (6 atoms, 486 k-points, spin-polarised): from 16 s (bands at 56 k-points) to 32 s (bands at 972 k-points) on 16 vCPUs (AMD EPYC), summing to 4.3 min.", "BoltzTraP2, band interpolation and Boltzmann transport, 5 runs (6 atoms, 14 bands): from 11 s (56 irreducible k-points) to 41 s (1,944 irreducible k-points) on 4 vCPUs (AMD EPYC), summing to 91 s.", "Together these used 75 vCPU-minutes."]}}